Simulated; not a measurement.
{"formula": "SrPt2Al5", "space_group": "Immm", "property": "optical response and colour of a metal", "method": {"name": "r²SCAN", "program": "dft", "known_error": "In our tests on 21 metals, its reflectance near 633 nm missed the measured one by 4 percentage points in the median, but by 19 to 28 in copper, TiN and AuAl₂, and in an earlier test by 38 in VN."}, "notes": ["The spectrum is that of independent particles, without local fields or spin–orbit coupling. The free electrons' damping isn't calculated, but taken as 0.1 eV. The transitions between bands are smeared by 0.1 eV, and their lifetimes, which would smooth peaks and dips, are left out.", "A reflectance is a flat surface's at normal incidence, and the colour is that of its mirror reflection in daylight. They and ε are means over polarisations. The film is free-standing and has that mean ε, and the sunlight is AM1.5G. The sphere is far smaller than the wavelength, and a value for a range is a mean over photon energy. The dip is the lowest clear local minimum from 390 to 750 nm, and its place is only rough.", "The lowest plasmon is taken as the first energy at which ε₁ rises through zero with an ε₂ under 2, or under 5 if that zero is sharp. The strongest peak of energy loss can lie far higher. Over 8 eV ε₁ often grazes zero, so the plasmon can be many eV wide, and another zero could have counted. Its energy hasn't been tested against measurement."], "structure": {"cell": {"a": 4.112, "b": 7.338, "c": 10.077}, "sites": [["Sr", "2a", 0, 0, 0], ["Pt", "4j", 0.5, 0, 0.2629], ["Al", "2d", 0.5, 0, 0.5], ["Al", "8l", 0, 0.189, 0.3419]], "relaxed_in": "r²SCAN", "starting_structure": "a calculated one, made by putting other elements into a structure from the Materials Project or the Crystallography Open Database and relaxing it with the learned potential PET-OMat"}, "values": {"unscreened_plasma_energy_of_free_electrons_eV": 4.91, "least_unscreened_plasma_energy_over_polarisations_eV": 4.42, "polarisation_of_plasmon_and_onset": "along a", "lowest_plasmon_eV": 15.08, "interband_onset_eV": null, "reflectance_percent": {"450 nm": 53, "550 nm": 50, "633 nm": 55, "650 nm": 57}, "permittivity_at_633_nm": {"ε1": -3.6, "ε2": 15}, "dip_in_reflectance": {"wavelength_nm": 550, "reflectance_percent": 50}, "interband_ε2": {"0.5 eV": 35, "0.75 eV": 33, "1 eV": 32, "1.25 eV": 32, "1.5 eV": 28, "2 eV": 15, "3 eV": 13, "5 eV": 6.7}, "plasmonic_quality_−ε1/ε2_at_633_nm": 0.24, "colour_CIELAB": {"L*": 77, "a*": 3, "b*": -2, "C*": 4}, "sunlight_absorbed_by_an_opaque_piece_percent": 39, "daylight_through_a_10_nm_film_percent": 28, "width_of_hyperbolic_range_eV": 0.0, "absorption_of_a_small_sphere_in_water_um2_per_um3": {"400 to 700 nm": 17, "700 to 1350 nm": 5.0}, "mean_interband_ε2_from_800_to_2500_nm": 32}, "ground_state": {"method": "r²SCAN", "program": "dft", "energy_above_hull_meV_per_atom": 15, "magnetic_order": "none"}, "notes_on_the_results": {"notes": ["The free electrons' plasma energy is 4.91 eV (5.6 along a, 4.4 along b and 4.6 along c). The plasmon is given for light polarised along a, where the crystal conducts best. With the transitions between bands, the lowest plasmon lies at 15.08 eV, where that polarisation's ε₁ rises through zero and ε₂, with the free electrons' part, is 0.68.", "For light polarised along a, the ε₂ of the transitions between bands is already over 1 at 0.3 eV, the lowest energy that is looked at, so no onset is given. A clear window, in which it stays under 1 just above the plasmon, is looked for only where the plasmon lies under 5 eV.", "At 633 nm, depending on the polarisation, it reflects 60% along a, 55% along b and 51% along c, a contrast of 9 points.", "The absorption of a small sphere of it in water has no strong, clear peak between 0.5 and 5 eV, but rises to 77 μm² per μm³ by 5 eV. The sphere's plasmon needs ε₁ near −3.5 and a small ε₂.", "From 1.99 eV to 2.38 eV, ε₁ is negative for one polarisation and positive for another, and that is the widest of several such stretches. But to count as hyperbolic it has to be larger in size than ε₂ in both, and no such range is 0.05 eV wide. Within that stretch it comes nearest at 2.24 eV, where ε is −2.3 + 13i along a, 0.50 + 16i along b and 1.3 + 17i along c."]}, "run_times": {"this_property": ["r²SCAN single point with independent-particle optics (8 atoms, 432 k-points, 60 empty bands, k·p interpolation between the k-points): 9.2 min on 4 vCPUs (AMD EPYC)."]}}